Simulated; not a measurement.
{"formula": "CaIrO3", "space_group": "Pnma", "property": "phonon-limited electrical resistivity", "method": {"name": "An attempt at harmonic phonons and their coupling to the electrons by linear response in r²SCAN, without spin–orbit coupling, and then at the Boltzmann equation, whose result our own script scales to the converged plasma energy", "program": "dft", "known_error": "In our tests it gave 0.35 to 1.6 times the measured resistivities of 37 compounds, and typically 0.85 times."}, "notes": ["Spin–orbit coupling is left out, which may matter with Ir.", "The remaining notes are on the crystal's structure and ground state.", "A real form can lie above another if it is made at high pressure or temperature. DFT can also misrank two forms, as r²SCAN puts rutile above anatase, and hcp Co above bcc.", "Without a U, r²SCAN can turn an insulating oxide or halide with moments into a metal.", "r²SCAN can give a metal moments that are too large, or that the real one lacks, and can choose the wrong order."], "caution": "Some of these results are doubtful; see the notes after them.", "structure": {"cell": {"a": 5.632, "b": 7.657, "c": 5.296}, "sites": [["Ca", "4c", 0.0653, 0.25, 0.4798], ["Ir", "4a", 0, 0, 0], ["O", "4c", 0.4593, 0.25, 0.6082], ["O", "8d", 0.1965, 0.5532, 0.69]], "relaxed_in": "r²SCAN", "starting_structure": "a calculated one from the Materials Project"}, "values": {"resistivity_300K_microohm_cm": null}, "ground_state": {"method": "r²SCAN", "program": "dft", "energy_above_hull_meV_per_atom": 39, "magnetic_order": "ferromagnetic"}, "notes_on_the_results": {"notes": ["No value is given. The ground state has moments, which a run in PBEsol didn't keep, and this calculation is of the crystal without them.", "The run's numbers follow all the same. They may be far off.", "The DFT code relaxed the crystal again in r²SCAN, where its volume is 0.3% smaller. Linear response gave its harmonic phonons and their coupling to the electrons, on a mesh that stands for a supercell 13 Å wide. The electrons' smearing of 0.4 eV, with which the phonons were calculated, can hide a weak charge-density wave. For the sums over the Fermi surface, the phonons and their coupling were interpolated onto a much denser mesh.", "By the Boltzmann equation, phonons give a perfect crystal 84.2 μΩ cm at 300 K, as the inverse of its mean conductivity. It is 71.3 along a, 95.5 along b and 89.9 along c.", "Carriers, in r²SCAN: a plasma energy of 2.43 eV, 0.70 states per eV per atom at the Fermi level, and a root mean square speed of 0.19 × 10⁶ m/s. The plasma energy is a root mean square over directions. It is 2.64 along a, 2.25 along b and 2.39 along c. The density of states is averaged over much less than 0.1 eV, and a mean over that range differs from it.", "Scattering: λ = 0.45, and λ_tr = 0.49 with each collision counted by how much it turns the current. Half of λ_tr comes from phonons under 25.7 meV. The lifetime, by Drude's formula, is 9.84 fs.", "In μΩ cm, the resistivity is 1207 λ_tr over the square of the plasma energy in eV, times 0.85 for how fully 300 K excites the phonons, and times 0.99 for the rest: the current favours the states that scatter least, and the bands change within kT of the Fermi level. With only the temperature and the phonons' excitation changed, as in Ziman's formula, it rises by 0.427% per K at 300 K, and falls to 8.36 μΩ cm at 77 K, where that formula errs high. Half of the resistivity at 77 K comes from phonons under 17.2 meV.", "The mean free path, weighted by the current, is 2.25 nm. That is so short that a real crystal's resistivity would begin to saturate, below this value. A square wire 8 nm wide along a, the best of three directions at right angles, would have 90.1 μΩ cm, if its walls scatter every electron diffusely. Wires in other directions may differ: in our two tests on cubic metals, they gave up to 7% more in NiAl, and about twice as much in ReO₃.", "By Drude's formula, the resistivity is scaled from the plasma energy on the Fermi surface's mesh to the converged one. The mean free path isn't scaled, and its change with the mesh isn't given. With an eighth of the points on the mesh for the Fermi surface, the resistivity comes out 1% lower, and the wire's differs by 1%. The full mesh's density of states is within 3% of the converged one. The phonons' own mesh wasn't refined. At q = (0, 0.5, 0), q = (0, 0.5, 0.5), q = (0.5, 0.5, 0) and q = (0.5, 0.5, 0.5) in the reciprocal axes of the cell that is given, where a distortion would double the primitive cell, the phonons are merely interpolated, so an instability there could be missed.", "The remaining notes are on the crystal's structure and ground state.", "The crystal lies 39 meV per atom above another structure of this formula, a measured one (COD 9010357) in space group Cmcm.", "The moments vanish in a run with spin–orbit coupling, so the magnetic order that is given may exist only without it."]}, "run_times": {"this_property": ["r²SCAN single point (20 atoms, 36 k-points): 8 s on 4 vCPUs (Intel Xeon).", "r²SCAN single point (20 atoms, 392 k-points): 20 s on 16 vCPUs (Intel Xeon).", "r²SCAN relaxation (20 atoms, 180 k-points, 5 steps): 13 s on 16 vCPUs (Intel Xeon).", "r²SCAN DFPT electron–phonon coupling with its ground state, Boltzmann resistivity and Eliashberg equations (20 atoms, 216 k-points, 8-point q-mesh, 4,096-point fine k- and q-mesh): 1.7 h on 60 vCPUs (Intel Xeon).", "Together these used 105 vCPU-hours."]}}